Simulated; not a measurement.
{"formula": "Cu2BeSiTe4", "space_group": "I-42m", "property": "point defect", "of": {"defect": "Be vacancy"}, "method": {"name": "HSE06 supercell at one k-point, with the atoms held where r²SCAN+rVV10 left them after a search in PBEsol, and corrected for its size", "program": "VASP 6.6.1, with our DFT code for the band gap and the permittivities, our DFT code for the step to the valence-band top, and pydefect 0.10.1 for the correction", "known_error": "This sort of defect wasn't checked systematically, but donors' levels deeper than 0.1 eV were 0.3 eV from measured ones on average, and anion vacancies' 0.5 eV. Any check of this hybrid's levels against measurement, here or in the notes, used r²SCAN's step from the supercell's highest filled level to the valence-band top. None was repeated with the hybrid's own step, which is used here. That step is calculated in our DFT code, and is taken to be the same in VASP."}, "notes": ["Charges from +2 to −2 were calculated, in a supercell of 48 atoms whose images lie 10.9 Å apart. There, at one mean-value k-point, away from Γ, VASP relaxed 18 defect structures with PBEsol, and then, with r²SCAN+rVV10, the best at each charge that the defect held. A relaxation stops, often at its first step in the second functional, once it is predicted to gain under 4 meV more in the first or 8 meV in the second, and that gain is counted. One that runs out of steps may have up to 50 meV left. The size correction (after Kumagai and Oba) uses a static permittivity of 11.9 to 12.0 by axis.", "At a charge of 0 or above, the vacancy's holes can bond the anions around it in many ways. So further starting structures brought those anions together, or moved one towards the empty site. The most promising new structures, if any, were also relaxed in r²SCAN+rVV10, and count where it finds them clearly lower. A still lower one isn't ruled out.", "The remaining notes are on the crystal's structure and ground state.", "The ground state's two gaps alone don't show whether spin–orbit coupling has inverted the bands.", "r²SCAN+rVV10 puts Cu's and Ag's filled d levels too high, so such a compound's gap is typically 0.6 to 1.1 eV too narrow, and can close.", "With spin–orbit coupling a gap in r²SCAN+rVV10 is usually too narrow, unless the bands are inverted, so it needn't be nearer the real one than the gap without."], "caution": "Some of these results are doubtful; see the notes after them.", "structure": {"cell": {"a": 5.786, "c": 11.838}, "sites": [["Cu", "4d", 0, 0.5, 0.25], ["Be", "2a", 0, 0, 0], ["Si", "2b", 0, 0, 0.5], ["Te", "8i", 0.244, 0.244, 0.1245]], "relaxed_in": "r²SCAN+rVV10", "starting_structure": "a calculated one, made by putting other elements into a structure from the Materials Project or the Crystallography Open Database and relaxing it with the learned potential PET-OMat"}, "values": {"host_band_gap_eV": 0.82, "stable_charges": [0, -1, -2], "further_charges_may_be_stable": true, "transition_levels": [{"charges": "0/-1", "above_valence_band_eV": null, "below_conduction_band_eV": null}, {"charges": "-1/-2", "above_valence_band_eV": null, "below_conduction_band_eV": null}]}, "ground_state": {"method": "r²SCAN+rVV10", "program": "our DFT code", "energy_above_hull_meV_per_atom": 33, "magnetic_order": "none"}, "notes_on_the_results": {"notes": ["VASP then ran HSE06 on three of the defect's structures and on the perfect cell, with the atoms held. Those are the states that were stable in r²SCAN or might become so, and the hybrid hasn't tested any other charge. The valence-band top is the perfect cell's highest level, moved by HSE06's own step from its k-point to the true top, and the gap of 0.8 eV is HSE06's by our DFT code. These values leave out spin–orbit coupling, which narrows the ground state's gap by 0.16 eV. The step from the perfect cell's highest filled level to the valence-band top is 0.40 eV, by two HSE06 runs in our DFT code on r²SCAN+rVV10's structures: the perfect supercell at its one k-point, and the crystal's own cell on a k-mesh. Having only one k-point shifts that level, usually downwards through the exact exchange, and counting the step from it cancels that error.", "A carrier is widely spread in the hybrid. In so small a cell its exchange with itself and the size correction then make its level too deep, so that isn't settled. In our tests such acceptors came out 0.15 to 0.35 eV deeper than measured.", "As the Fermi level rises through the gap, the defect's charge goes from 0 to −1, then −2. (0/−1) isn't settled: at a charge of 0, a further hole may well be held like the one before it, but this method can't show by how much. (−1/−2) isn't settled, and came out 0.24 eV above the valence-band top and 0.58 eV below the conduction-band bottom. It isn't known whether the defect can turn positive.", "Counting from the valence-band top, the study from r²SCAN+rVV10's energies, in the same gap, has (0/−1) shallow, about 0.035 eV from the valence-band top by a hydrogen-like model; (−1/−2) shallow, about 0.14 eV from the valence-band top by a hydrogen-like model.", "At a charge of −2, its 4 nearest Te (at first 2.48 Å away) move about 0.05 Å inwards. At a charge of −1, with one unpaired electron, its 4 nearest Te (at first 2.48 Å away) move about 0.05 Å inwards.", "At a charge of −1 a carrier has a wide orbital, which in so small a cell gains up to 0.11 eV too much by exchange with itself, so it may be bound that much less.", "These further numbers aren't settled. By HSE06's own states, at 0, −1 and −2, (0/−1) lies 0.10 eV inside the valence band. The energy of so spread a hole depends on the cell. At its one k-point, the perfect crystal's highest filled level lies 0.40 eV below the valence-band top, and the hole gains up to 0.11 eV by exchange with itself."]}, "run_times": {"this_property": ["Our DFT code, r²SCAN single point, 2 runs (8 atoms): 6 s (75 k-points) and 17 s (200 k-points) on 4 vCPUs.", "Our DFT code, r²SCAN single point with band energies, 3 runs (8 atoms): from 8 s (5×5×5 k-mesh, bands at 4 k-points) to 18 s (147 k-points, bands at 71 k-points) on 4 vCPUs, summing to 35 s.", "Our DFT code, HSE06 single point with band energies (8 atoms, 75 k-points, bands at 3 k-points): 89 s on 16 vCPUs (AMD EPYC).", "Our DFT code, HSE06 single point (8 atoms, 75 k-points): 22 s on 16 vCPUs (AMD EPYC).", "Our DFT code, r²SCAN DFPT Γ-point phonons, permittivity and Born charges with their ground state (8 atoms, 200 k-points, further k-points of its own for the field's response): 2.7 min on 4 vCPUs (AMD EPYC 9R45).", "pydefect, finite-size charge corrections, 17 runs: 2 to 4 s each on 4 vCPUs (AMD EPYC), summing to 41 s.", "Our DFT code, HSE06 single point of the perfect supercell for the step to the valence-band top (48 atoms, 1 k-point): 11 s on 16 vCPUs (Intel Xeon).", "Our DFT code, HSE06 single point with band edges for the step to the valence-band top (8 atoms, 125 k-points): 18 s on 16 vCPUs (Intel Xeon).", "Its runs, timed or not, include those on the perfect crystal, and the semilocal search for the defect's structures."]}}